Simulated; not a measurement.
{"property": "binding energies and charge levels of a defect pair", "host": "3C-SiC", "formula": "SiC", "space_group": "F-43m", "defect": "O on a site of C next to an interstitial H", "symbol": "O_C–H_i", "method": "The defects' values and the gaps are calculated by DFT, and not measured. The main ones are the hybrid HSE06's, with r²SCAN's beside them where those were obtained. The program is the DFT code, a plane-wave PAW code, at 420 eV, with one mean-value k-point in each supercell. In every functional the cell is held at r²SCAN's lattice, and the host's sites and the distances between them are r²SCAN's. At each charge r²SCAN relaxed many starts in the small cell (sites, bonds made or broken, spins and random moves), and the best of those in the main cell. HSE06 then relaxed the best few at the charges that might be stable, with further starts where a carrier might settle on one atom. In the main cell the lowest states' energies add r²SCAN's change from that k-point to a 2×2×2 mesh. Charged cells have Kumagai and Oba's correction (Phys. Rev. B 89, 195205), by our own code, with the static permittivity. Band edges are the perfect crystal's in the same functional, a hybrid's from a coarse mesh plus r²SCAN's change to a fine one, and they aren't shifted to the measured gap. As a check of the size, r²SCAN's lowest structures were relaxed again in the large cell. There is no spin–orbit coupling, dispersion term or vibrational energy. Each run's spin is collinear and fixed. Open shells with no net spin were tried only on dangling bonds in a covalent crystal, or where some moments had turned over by themselves. Holes on separate anions were mostly tried only with parallel spins, so their net spin is undecided.", "known_error": "Against 60 measured levels of pairs, most of them in Si and none a deep one in an oxide, this method's HSE06 missed by 0.09 eV on average and by at most 0.42, so close levels or spins may be in the wrong order, and 14 of the 60 came out metastable or at or beyond a band's edge. Against 18 measured binding energies HSE06 missed by 0.21 eV on average and by at most 0.74, nearly always binding too strongly. Other functionals' values weren't checked against measurements. Levels in wide-gap oxides and nitrides are probably less sure, since they move with the share of exact exchange. The large cell moved about 95% of r²SCAN's levels and bindings by 0.09 eV or less, though it tends to move a layered host's further. Searching 61 defects again, with three times the random moves, found a lower state in HSE06 for 5 of them, by 0.2 to 0.5 eV, and at 7 of 183 stable charges.", "definitions": "The two parts are nearest neighbours of their kinds of site, and an interstitial lies beside its partner or on an atom beside it. A binding energy is the separate parts' energy less the pair's, so it's positive where they attract. At a fixed charge the parts share it in the cheapest way that their counted states allow, which may leave a hole (h⁺) or an electron (e⁻) to the crystal. At a given Fermi level each has its own stable charge, and electrons come and go at that level. A neutral defect is the lowest of its neutral state and its charged ones with their carriers given to the crystal, at the band's edge or self-trapped. Each charge has the lowest sites, shape and spin that were found for it, so a level may join states on unlike sites. Levels are thermodynamic. Stable charges, structures and unlabelled values are HSE06's. A level at or just beyond an edge is of a localised state, and may lie inside the real gap, above all where HSE06's is too narrow. Another functional's values are for the same charges, from its own valence band, and may lie outside its own gap. They're left out where no such state was obtained in it, or its lowest isn't counted. A state isn't counted if a carrier has over 30% of its weight spread on the far half of the atoms, so shallow, hydrogen-like levels are missing, and such a donor or acceptor shows as charged across the gap. Nor is one in which the host breaks down at an extreme charge, by joining its anions with more holes than the parts bring or by further atoms leaving their sites, though most that have a milder charge's shape do count, as do most pairs with v_O at +2. Such states weren't searched in full. A state's energy is its cell's less the perfect cell's, with its electrons exchanged at the valence band's top and no reservoir for its atoms. Its nearest atoms are in Å from its middle. An atom's moment is the spin in its share of the cell, which can be a neighbour's dangling bond's. A small v is a vacancy.", "notes_with_values_in_HSE06_unless_they_name_another_method": [], "band_gap_eV": {"HSE06": 2.23, "r2SCAN": 1.71}, "binding_energies": {"at_fixed_charge": [{"reaction": "O_C(+2) + H_i(+1) → O_C–H_i(+3)", "binding_eV": {"HSE06": -0.81, "r2SCAN": -0.8, "r2SCAN_in_the_large_cell": -0.8}}, {"reaction": "O_C(+2) + H_i(-1) → O_C–H_i(+1)", "binding_eV": {"HSE06": 1.81, "r2SCAN": 1.81, "r2SCAN_in_the_large_cell": 1.83}}], "by_fermi_level_in_HSE06": [{"fermi_level": "the valence band's top", "reaction": "O_C(+2) + H_i(+1) → O_C–H_i(+3)", "binding_eV": {"HSE06": -0.81}}, {"fermi_level": "mid-gap", "reaction": "O_C(+2) + H_i(+1) + 2 e⁻ → O_C–H_i(+1)", "binding_eV": {"HSE06": 0.55}}, {"fermi_level": "the conduction band's bottom", "reaction": "O_C(0) + H_i(-1) → O_C–H_i(+1) + 2 e⁻", "binding_eV": {"HSE06": 1.45}}], "between_neutral_defects_in_HSE06": {"binding_eV": {"HSE06": 2.42}, "with_their_carriers_in_the_crystal": ["O_C–H_i(+1)", "H_i(+1)"]}}, "stable_charges_in_HSE06": [3, 1], "charge_transition_levels": [{"transition": "(+3/+1)", "above_valence_band_eV": {"HSE06": 0.43, "r2SCAN": -0.01, "r2SCAN_in_the_large_cell": -0.02}, "below_conduction_band_in_HSE06_eV": 1.79}], "levels_of_metastable_charges_between": [{"transition": "(+3/+2)", "above_valence_band_eV": {"HSE06": 1.53}, "below_conduction_band_in_HSE06_eV": 0.7}], "parts_alone": {"O_C": {"stable_charges_in_HSE06": [2, 1, 0], "charge_transition_levels": [{"transition": "(+2/+1)", "above_valence_band_eV": {"HSE06": 1.89, "r2SCAN": 1.44, "r2SCAN_in_the_large_cell": 1.39}, "below_conduction_band_in_HSE06_eV": 0.34}, {"transition": "(+1/0)", "above_valence_band_eV": {"HSE06": 2.2, "r2SCAN": 1.74, "r2SCAN_in_the_large_cell": 1.66}, "below_conduction_band_in_HSE06_eV": 0.02}]}, "H_i": {"stable_charges_in_HSE06": [1, -1], "charge_transition_levels": [{"transition": "(+1/-1)", "above_valence_band_eV": {"HSE06": 1.74, "r2SCAN": 1.29, "r2SCAN_in_the_large_cell": 1.29}, "below_conduction_band_in_HSE06_eV": 0.49}], "levels_of_metastable_charges_between": [{"transition": "(0/-1)", "above_valence_band_eV": {"HSE06": 1.11, "r2SCAN": 0.77}, "below_conduction_band_in_HSE06_eV": 1.12}]}}, "states": [{"method": "HSE06, with r²SCAN's change to the finer mesh in its energy", "charge": 3, "stable_for_fermi_levels_eV": [0.0, 0.43], "net_spin_μB": 0, "structure": "One O lies on a 4-fold site of C, with 4 Si at 1.91 to 2.04 Å. One H lies between the sites, with 1 C at 1.11 Å. Those two atoms are 2.50 Å apart.", "energy_eV": {"HSE06": -332.506}, "of_which_Kumagai_Oba_correction_eV": 1.351, "nearest_atoms": ["O -0.48 -0.82 -0.81", "H 0.48 0.82 0.81", "C -0.43 1.27 1.28", "Si 0.67 2.55 0.18", "Si 0.67 0.17 2.56", "Si -1.64 0.25 0.26", "Si 0.71 0.33 -2.01", "Si 0.71 -2.02 0.34", "Si -1.63 -2.02 -2.01", "C 1.71 1.33 -0.83", "C 1.71 -0.84 1.34", "Si 2.85 0.24 0.26"]}, {"method": "HSE06, with r²SCAN's change to the finer mesh in its energy", "charge": 2, "stable_for_fermi_levels_eV": null, "net_spin_μB": 1, "structure": "One O lies on a 4-fold site of C, with 4 Si at 1.93 to 2.08 Å. One H lies between the sites, with 1 C at 1.12 Å. Those two atoms are 2.66 Å apart. No atom near it has a moment of 0.1 μB.", "energy_eV": {"HSE06": -330.98}, "of_which_Kumagai_Oba_correction_eV": 0.644}, {"method": "HSE06, with r²SCAN's change to the finer mesh in its energy", "charge": 1, "stable_for_fermi_levels_eV": [0.43, 2.23], "net_spin_μB": 0, "structure": "One O lies 0.56 Å from a 4-fold site of C, with 2 Si at 1.70 Å and 1 H at 1.97 Å. One H lies between the sites, with 2 Si at 1.62 Å. Those two atoms are 1.97 Å apart.", "energy_eV": {"HSE06": -331.636}, "of_which_Kumagai_Oba_correction_eV": 0.159, "nearest_atoms": ["O 0.98 0.00 0.00", "H -0.98 0.00 0.00", "Si -0.86 -1.14 -1.14", "Si -0.85 1.14 1.14", "Si 1.66 -1.11 1.11", "Si 1.66 1.10 -1.10", "C -1.80 0.01 -2.22", "C -1.80 2.22 -0.01", "C -1.80 -2.23 0.01", "C -1.80 -0.01 2.22", "Si -2.88 1.10 -1.10", "Si -2.88 -1.10 1.10"], "next_state_found": {"method": "HSE06, with r²SCAN's change to the finer mesh in its energy", "higher_by_eV": {"HSE06": 0.06}, "net_spin_μB": 0, "structure": "One O lies on a 4-fold site of C, with 3 Si at 1.87 to 1.88 Å. One H lies between the sites, with 1 Si at 1.49 Å. Those two atoms are 4.15 Å apart."}}], "search": {"charges_tried": [-1, 0, 1, 2, 3, 4, 5], "r2SCAN_relaxations_in_the_small_cell": 337, "r2SCAN_relaxations_in_the_main_cell": 28, "HSE06_relaxations": 4}, "host_crystal": {"lattice": "relaxed in r²SCAN", "primitive_cell_Å": ["2.1781 -2.1781 0.0000", "-2.1781 0.0000 -2.1781", "2.1781 2.1781 0.0000"], "atoms_Å": ["Si 0.0000 0.0000 0.0000", "C 1.0891 -1.0891 -1.0891"], "static_permittivity_in_r2SCAN_xx_yy_zz": [9.8, 9.8, 9.8], "supercells": {"small": {"atoms": 90, "nearest_image_Å": 10.2}, "main": {"atoms": 216, "nearest_image_Å": 13.1, "matrix": [[-3, 0, 3], [-3, 0, -3], [-3, -6, -3]], "k_point": [0.23, -0.23, -0.25]}, "large": {"atoms": 512, "nearest_image_Å": 17.4}}}, "run_times": ["search of many r²SCAN relaxations, four at a time, in the small cell, 11 runs (90 to 91 atoms): 473 to 951 s each on 16 vCPUs (AMD EPYC).", "r²SCAN relaxation, in the main cell, 29 runs: 47 to 194 s each on 8 vCPUs (AMD EPYC).", "HSE06 band edges, in the primitive cell (2 atoms): 6 s on 32 vCPUs (AMD EPYC).", "r²SCAN band edges, in the primitive cell, 2 runs (2 atoms): 4 to 17 s each on 32 vCPUs (AMD EPYC).", "HSE06 relaxation, in the main cell, 5 runs: 5 to 12 s each on one H100.", "r²SCAN single point, in the main cell on 2×2×2 k-points, 11 runs: 57 to 149 s each on 16 vCPUs (AMD EPYC).", "r²SCAN single point, in the main cell, 4 runs: 36 to 73 s each on 8 vCPUs (AMD EPYC).", "r²SCAN relaxation, in the large cell, 3 runs: 6 to 7 s each on one H100."]}